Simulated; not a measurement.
{"formula": "CdSe", "space_group": "P6_3/m", "property": "lattice thermal conductivity", "of": {"temperature_K": 600}, "method": {"name": "the phonons' Boltzmann equation with three-phonon, four-phonon and isotope scattering, and wave-like tunnelling between branches, on forces from r²SCAN+rVV10", "program": "The DFT code, phono3py 4.13 and FourPhonon 1.3, with our own scripts for the force constants", "known_error": "In our tests near 300 K, some in PBEsol, crystals that were too anharmonic for this method or had imaginary modes came out at 0.3 to 4 times the measured value."}, "notes": ["Wavevectors q are in the reciprocal axes of the conventional cell.", "The remaining notes are on the crystal's structure and ground state.", "The gap in r²SCAN+rVV10 is typically 20 to 30% too narrow, by our tests."], "caution": "Some of these results are doubtful; see the notes after them.", "values": {"conductivity_W_per_m_K": null}, "structure": {"cell": {"a": 10.439, "c": 4.421}, "sites": [["Cd", "6h", 0.0764, 0.4142, 0.25], ["Se", "6h", 0.0858, 0.6795, 0.25]], "relaxed_in": "r²SCAN+rVV10", "starting_structure": "a calculated one from the Alexandria database"}, "ground_state": {"method": "r²SCAN+rVV10", "program": "dft", "energy_above_hull_meV_per_atom": 130, "magnetic_order": "none"}, "notes_on_the_results": {"notes": ["The conductivity isn't settled, since in displacements as large as thermal motion's at 600 K the cubic forces are 35.9% of the harmonic ones, and we trust force constants of the lattice at rest only up to 30%. The fitted force constants give no imaginary phonon.", "Its phonons' widths are on average 10.7% of their frequencies, where we trust this perturbation theory only up to 8%. Without four-phonon scattering, whose calculated rates are unsure once they are so high, the mean width would be 5.7%. The solution itself came to 0.46 W/(m K), as a mean over directions. That and the figures below may be far off, and count as no values. In our tests, crystals that were too anharmonic mostly came out at 0.4 to 0.9 times their measured conductivities, but CuI at 4 times. The force constants were fitted to the forces in 90 randomly displaced supercells, with Born charges found by perturbation theory with r²SCAN.", "By direction, the solution came to 0.38 W/(m K) in the plane of a and b, and 0.61 along c.", "The heat capacity is 1.18 MJ/(m³ K). In displacements as large as classical thermal motion's, the cubic forces are 36% of the harmonic ones. The strongest bonds set that figure, which says little of a loosely held atom. Over all the modes, most of which carry little heat, the phonons' widths are on average 10.7% of their frequencies, and would be 5.7% without four-phonon scattering. Four-phonon collisions make 41% of the scattering of those that carry the heat.", "Half of the heat is carried by phonons below 21 cm⁻¹, and nine tenths below 96, in a spectrum that reaches 226 and whose widest gap runs from 156 to 169. Half is carried by free paths of over 7.7 nm, in modes that hold 0.95% of the heat capacity. Half is carried by phonons that are faster than 1.3 km/s, and half by those that live longer than 4.6 ps. These medians follow whichever modes still carry the heat, so more scattering can raise them.", "By frequency, in steps of 20 cm⁻¹ from zero, the shares of the heat are 48, 22, 11, 4, 6 and 5%, with 4% above 120. By branch, counted from the lowest at each wavevector, the first 6 carry 25, 22, 13, 2, 3 and 5%, and the other 30 together 30%.", "These are the 8 modes with the largest shares of the heat on this mesh of 735 wavevectors, each with its number of equivalent wavevectors, its frequency, speed and lifetime, and their joint share: branch 3 at q = (1/7, 0, 0), ×6, 17 cm⁻¹, 3.1 km/s, 13 ps, 6.0%; branch 1 at q = (1/7, 0, 0), ×6, 6 cm⁻¹, 1.1 km/s, 88 ps, 5.3%; branch 1 at q = (1/7, 0, 1/15), ×12, 9 cm⁻¹, 1.3 km/s, 32 ps, 4.3%; branch 2 at q = (1/7, 0, 1/15), ×12, 10 cm⁻¹, 1.3 km/s, 31 ps, 4.2%; branch 2 at q = (1/7, 0, 0), ×6, 7 cm⁻¹, 1.4 km/s, 43 ps, 3.7%; branch 2 at q = (1/7, 0, 2/15), ×12, 14 cm⁻¹, 1.4 km/s, 17 ps, 2.1%; branch 3 at q = (1/7, 0, 1/15), ×12, 24 cm⁻¹, 3.1 km/s, 2.6 ps, 2.0%; branch 2 at q = (1/7, 1/7, 1/15), ×12, 14 cm⁻¹, 1.3 km/s, 17 ps, 2.0%. The modes nearest Γ also stand for the longer waves that the mesh misses, so their shares, and those of the lowest frequencies, depend on the mesh. The four-phonon rates are sampled at random, so the lifetime and share of a mode that is scattered mostly that way can be far off.", "It would be 79% higher without four-phonon scattering, the same with one isotope of each element, and 1% lower by relaxation times, which treat every collision as resisting the flow. Tunnelling between modes gives 32% of it, or 0.15 W/(m K), which is left out of the shares of the heat above. Our own correction for the longest sound waves, which phono3py's mesh samples poorly, gives 9% of the conductivity. In grains of 100 nm, whose walls scatter every phonon, it is 0.40 W/(m K), or 87% as much. That includes 0.15 W/(m K) of tunnelling, which was calculated again with the walls' scattering added to the modes' widths. Of the heat in those grains, tunnelling aside, half is carried below 26 cm⁻¹ and nine tenths below 101, and the lowest three branches carry 52%. With tunnelling, the conductivity within such a grain is 0.33 W/(m K) along a, 0.33 along b and 0.56 along c. Tunnelling isn't calculated again for the mean values without four-phonon scattering and with one isotope of each element, but is held at 0.15 W/(m K).", "By the fitted force constants, the lowest optical mode at Γ is 25 cm⁻¹, moving the atoms mostly along c, with 66% of its kinetic energy on Cd and 34% on Se; and the lowest mode of the waves that double the cell, at M, is 15 cm⁻¹, moving the atoms mostly perpendicular to c, with 59% of its kinetic energy on Cd and 41% on Se. Under 40 cm⁻¹ the fit can be off by tens of cm⁻¹, and can hide a weak instability. A mode can be low because its atoms are heavy, so these shares needn't show which atom is held most loosely.", "At 600 K its phonons are strongly damped. Heat then also shifts their frequencies, which is left out, and can change the value by a third or more.", "A separate calculation of its harmonic spectrum, by frozen waves, found no imaginary mode at its own wavevectors.", "The remaining notes are on the crystal's structure and ground state.", "The crystal lies 130 meV per atom above another structure of this formula, a measured one (COD 9016056) in space group P6_3mc."]}, "run_times": {"this_property": ["Drawing of randomly displaced supercells: 1 s on 4 vCPUs (AMD EPYC).", "r²SCAN+rVV10 single point, 94 runs: from 14 s (36 atoms, 4 k-points) to 97 s (60 atoms, 2×2×2 k-mesh) on 16 vCPUs (Intel Xeon), summing to 49 min.", "r²SCAN DFPT permittivity and Born charges with their ground state (12 atoms, 63 k-points, 250-point k-mesh for the density and further k-points of its own for the field's response): 1.9 min on 16 vCPUs (Intel Xeon).", "phono3py and FourPhonon, phonon Boltzmann transport with three-phonon scattering and randomly sampled four-phonon processes, after a fit of force constants to given forces (12 atoms, 735 three-phonon q-points): 2.4 min on 16 vCPUs (Intel Xeon).", "Together these used 14 vCPU-hours."]}}